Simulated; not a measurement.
{"formula": "Ba2CaB2S6", "space_group": "C2/m", "property": "spin–orbit splittings at the band edges", "method": {"name": "r²SCAN with spin–orbit coupling", "program": "dft", "known_error": "In our tests on 11 semiconductors with no atom heavier than tellurium, r²SCAN's split-off energies were typically 5% under the measured ones (in Carrier and Wei, arXiv:cond-mat/0403409), while its gaps are usually too narrow, and its spin splittings have had only one test against measurement (Sakano et al., arXiv:1205.3005)."}, "notes": ["The bands, and so the gap, were made self-consistent with spin–orbit coupling, with no atom moved.", "The crystal has an inversion, which with time reversal keeps every level twofold, so no band's spins are split.", "Coordinates of k are in the reciprocal axes of the conventional cell.", "The remaining notes are on the crystal's structure and ground state.", "The gap in r²SCAN is typically 20 to 30% too narrow, by our tests."], "values": {"r²SCAN_gap_without_the_coupling_eV": 2.54, "r²SCAN_gap_with_the_coupling_eV": 2.54, "valence_top_at": "near k = (0.1, 0.01, −0.27)", "conduction_bottom_at": "Γ", "valence_spin_splitting_meV": 0, "valence_spin_splitting_coefficient_α_eV_Å": 0, "conduction_spin_splitting_meV": 0, "conduction_spin_splitting_coefficient_α_eV_Å": 0}, "structure": {"cell": {"a": 11.569, "b": 6.582, "c": 8.014, "beta": 119.38}, "sites": [["Ba", "4i", 0.2086, 0, 0.7064], ["Ca", "2a", 0, 0, 0], ["B", "4i", 0.4525, 0, 0.2498], ["S", "4i", 0.2747, 0, 0.1555], ["S", "8j", 0.0442, 0.2624, 0.2982]], "relaxed_in": "r²SCAN", "starting_structure": "a calculated one from the Open Quantum Materials Database"}, "ground_state": {"method": "r²SCAN", "program": "dft", "energy_above_hull_meV_per_atom": 31, "magnetic_order": "none"}, "notes_on_the_results": {"notes": ["Without the coupling, neither edge is a threefold level that lies clear of the other bands, so no split-off energy is given."]}, "run_times": {"this_property": ["r²SCAN+SOC single point with band energies (11 atoms, 36 k-points, with a search for the band edges over many further k-points): 16 s on 16 vCPUs (AMD EPYC)."]}}